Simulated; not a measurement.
{"formula": "Mg2ZnGa2", "space_group": "Amm2", "property": "relaxed structure and formation energy", "method": {"name": "r²SCAN", "program": "dft", "known_error": "On alloys and other crystals with few anions or none in our tests, it missed measured formation enthalpies by 0.05 eV per atom and volumes by 1.5% on average. Its competing phases and elements may have used any of our builds. Put on one zero, their energies agreed within 0.13 meV per atom in nine of ten, but about one magnetic run in fifty ended in another state."}, "notes": ["A learned potential took the relaxation's first steps, and DFT finished it. No distortion of lower symmetry was looked for, except any that an order of spins or orbitals brings, so the crystal may be unstable against one.", "The hull is built from a list of measured and predicted phases of these elements, in the same method. Most of those were relaxed by a learned potential and then loosely by DFT, which in a few left the potential's cell as it was.", "The states at the Fermi level are averaged over about 0.1 eV.", "A label such as Mg1 counts that element's sites, in the structure's order.", "The formation energy is relative to hcp Mg, hcp Zn and α-Ga.", "Our list of phases has no other structure of this formula, so none was compared."], "structure": {"cell": {"a": 3.146, "b": 4.215, "c": 13.464}, "sites": [["Mg", "2a", 0, 0, 0], ["Mg", "2a", 0, 0, 0.2252], ["Zn", "2b", 0.5, 0, 0.4145], ["Ga", "2b", 0.5, 0, 0.6101], ["Ga", "2b", 0.5, 0, 0.8121]], "relaxed_in": "r²SCAN", "before_relaxation": {"source": "a calculated one from the Alexandria database", "space_group": "Amm2", "cell": {"a": 3.24, "b": 4.241, "c": 13.565}, "sites": [["Mg", "2a", 0, 0, 0], ["Mg", "2a", 0, 0, 0.2259], ["Zn", "2b", 0.5, 0, 0.4154], ["Ga", "2b", 0.5, 0, 0.6104], ["Ga", "2b", 0.5, 0, 0.8117]]}}, "values": {"formation_energy_eV_per_atom": -0.1, "energy_above_hull_meV_per_atom": 63, "cohesive_energy_eV_per_atom": 2.21, "band_gap_eV": 0.0, "states_at_fermi_level_per_eV_per_atom": 0.3, "unenhanced_sommerfeld_coefficient_mJ_per_K2_per_mol_of_atoms": 0.71, "density_g_per_cm3": 4.72, "volume_Å3_per_atom": 17.85, "magnetic_order": "none", "dimensions_of_bonding": 3, "is_polar": true, "nearest_neighbours_Å": {"Zn–Ga": 2.52, "Mg–Zn": 2.87, "Mg–Ga": 2.88}, "neighbours": {"Mg1": "4 Zn at 2.87 Å, 6 Ga (2 at 2.98 and 4 at 3.02 Å) and 3 Mg (1 at 3.03 and 2 at 3.15 Å)", "Mg2": "8 Ga (4 at 2.88 and 4 at 3.05 Å), 2 Zn at 2.99 Å and 3 Mg (1 at 3.03 and 2 at 3.15 Å)", "Zn": "3 Ga (2 at 2.52 and 1 at 2.63 Å), 6 Mg (4 at 2.87 and 2 at 2.99 Å) and 2 Zn at 3.15 Å", "Ga1": "1 Zn at 2.63 Å, 3 Ga (1 at 2.72 and 2 at 3.15 Å) and 8 Mg (4 at 3.02 and 4 at 3.05 Å) [cuboctahedron]", "Ga2": "2 Zn at 2.52 Å, 3 Ga (1 at 2.72 and 2 at 3.15 Å) and 6 Mg (4 at 2.88 and 2 at 2.98 Å)"}, "lowest_mixture_of_other_formulas": [{"formula": "MgGa", "space_group": "Cmcm", "share_of_atoms": 0.4, "formation_energy_eV_per_atom": -0.173, "structure_is_by_analogy": true}, {"formula": "MgGa2", "space_group": "P6_3/mmc", "share_of_atoms": 0.3, "formation_energy_eV_per_atom": -0.149, "structure_is_from": "the Materials Project"}, {"formula": "MgZn2", "space_group": "P6_3/mmc", "share_of_atoms": 0.3, "formation_energy_eV_per_atom": -0.165, "structure_is_from": "the Materials Project"}], "energy_above_that_mixture_meV_per_atom": 63}, "notes_on_the_results": {"notes": ["No moments survive from a start with parallel spins."]}, "run_times": {"relaxation_and_ground_state": ["The learned potential PET-MAD, first guess at the structure, which DFT may not use (5 atoms): 17 s on 4 vCPUs (AMD EPYC).", "r²SCAN single point, 4 runs (5 atoms): from 8 s (360 k-points, light settings) to 11 s (360 k-points, spin-polarised, light settings) on 4 vCPUs (AMD EPYC), summing to 40 s.", "r²SCAN relaxation (5 atoms, 432 k-points, 6 steps): 20 s on 4 vCPUs (AMD EPYC).", "r²SCAN relaxation (5 atoms, 1,008 k-points, 10 steps): 18 s on 16 vCPUs (AMD EPYC).", "r²SCAN single point with band energies (5 atoms, 576 k-points, bands at 390 k-points): 17 s on 4 vCPUs (AMD EPYC).", "Together these used 11 vCPU-minutes."]}}